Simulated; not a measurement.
{"formula": "NaBaBi", "space_group": "P-62m", "property": "second-order optical susceptibility", "method": {"name": "r²SCAN perturbation theory to third order, for the electrons at low frequency with the ions held, on the structure from r²SCAN+rVV10", "program": "The DFT code, with our own scripts for the figures over directions", "known_error": "In our tests on CdTe, ZnGeP₂, GaAs and ZnO, whose gaps in r²SCAN are under 1.5 eV, the largest entries were 1.2, 1.2, 1.35 and 3.2 times those measured with infrared light (ZnO's by Zu et al., arXiv:2304.14532), and a smaller entry was far rougher."}, "notes": ["The response has local fields but no excitons, and keeps r²SCAN's own gap, which is about 0.9 eV on its k-mesh, though a mesh can miss the band edges.", "d is half of χ⁽²⁾, in Voigt's notation with x along a and z along c. Symmetry, and Kleinman's at low frequency, gives the entries that aren't listed, and all change sign in the inverted crystal.", "A powder's d is Kurtz and Perry's root mean square over orientations, which ignores phase matching. The largest d is a size, without its sign.", "If spin–orbit coupling, which this response leaves out, makes the real gap narrower than r²SCAN's is without it, the electrons' response is probably larger, and if it closes or inverts the gap these values don't hold.", "The tests that give the known error had no compound of Bi.", "The remaining notes are on the crystal's structure and ground state.", "The ground state's two gaps alone don't show whether spin–orbit coupling has inverted the bands.", "Without spin–orbit coupling, the gap in r²SCAN+rVV10 of a compound of Pb, Bi or Po can be far wider than the real one, as it is in PbTe and Bi₂Te₃.", "With spin–orbit coupling a gap in r²SCAN+rVV10 is usually too narrow, unless the bands are inverted, so it needn't be nearer the real one than the gap without."], "values": {"powder_d_pm_per_V": 32.8, "largest_d_with_pump_and_harmonic_polarised_alike_pm_per_V": 47.5, "light_polarised_for_that_d": "along a", "d_pm_per_V": {"d11": 47.5}, "refractive_indices_for_light_polarised": {"across c": 3.071, "along c": 3.114}, "miller_ratio_pm_per_V": 0.053}, "structure": {"cell": {"a": 8.6, "c": 5.125}, "sites": [["Na", "3f", 0.2404, 0, 0], ["Ba", "3g", 0.5811, 0, 0.5], ["Bi", "1b", 0, 0, 0.5], ["Bi", "2c", "1/3", "2/3", 0]], "relaxed_in": "r²SCAN+rVV10", "starting_structure": "a measured one from the Crystallography Open Database"}, "ground_state": {"method": "r²SCAN+rVV10", "program": "dft", "energy_above_hull_meV_per_atom": 0, "magnetic_order": "none"}, "notes_on_the_results": {"notes": ["Miller's ratio is the powder's d over the cube of the mean linear susceptibility. The run bounds its own numerical error at 0.02 pm/V in an entry of d."]}, "run_times": {"this_property": ["r²SCAN DFPT Raman tensors and χ⁽²⁾ with their ground state (9 atoms, 45 k-points, 250-point k-mesh for the density and further k-points of its own for the field's response): 6.4 min on 16 vCPUs (AMD EPYC)."]}}